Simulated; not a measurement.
{"material": "amorphous Sn₃₁Ge₂₈In₂₂Ga₁₉ oxide", "nominal_atomic_percent": {"Ga": 6.8, "Ge": 10.02, "In": 7.87, "O": 64.22, "Sn": 11.09}, "how_its_cells_were_made": "The learned potential PET-MAD-S 1.6 cooled 6 melts of about 100 atoms (starting temperature 3400 to 3900 K) at 74 to 86 K/ps, with its pressure corrected to DFT's, to 45% of their starting temperature, and then to 300 K in a few ps. VASP, in r²SCAN+rVV10 without spin, then relaxed each glass's atoms and volume at 0 K. Springs kept the hot anions from pairing. So fast a quench leaves more disorder than a real glass has, and the composition may really crystallise or unmix.", "cell": "Number 1 of 6. One cell's values scatter about the glass's.", "atoms_in_the_cell": {"Ga": 6, "Ge": 10, "In": 8, "O": 63, "Sn": 11}, "structure": {"method": "A learned potential's quench, last relaxed in r²SCAN+rVV10 by our DFT code.", "cubic_cell_side_angstrom": 10.798, "positions_angstrom": {"Ga": [[6.59, 3.01, 3.74], [1.63, 1.18, 3.44], [1.23, 3.07, 5.73], [7.06, 10.44, 3.62], [2.32, 0.82, 9.21], [6.63, 3.68, 7.07]], "Ge": [[4.28, 1.03, 2.44], [6.49, 6.59, 6.98], [4.42, 6.43, 9.41], [10.13, 3.92, 10.52], [7.54, 1.12, 6.52], [6.16, 6.57, 3.63], [9.57, 7.24, 10.56], [3.69, 3.05, 6.96], [10.37, 0.34, 10.33], [7.46, 8.74, 0.94]], "In": [[2.63, 3.88, 9.69], [5.86, 9.55, 7.29], [3.99, 8.98, 3.88], [9.86, 5.38, 7.4], [9.02, 8.99, 8.1], [8.66, 7.93, 4.72], [5.59, 4.29, 1.15], [5.65, 1.35, 9.59]], "O": [[3.66, 2.09, 9.28], [4.36, 7.01, 3.42], [10.35, 9.34, 6.41], [7.02, 2.82, 5.51], [7.94, 6.03, 4.13], [3.1, 3.67, 5.35], [2.09, 6.41, 5.38], [2.37, 10.17, 10.44], [0.47, 7.77, 0.21], [6.56, 6.15, 1.88], [7.67, 10.5, 7.77], [8.79, 7.59, 1.53], [4.34, 9.32, 5.98], [10.2, 6.81, 5.78], [9.71, 7.02, 8.76], [5.56, 5.41, 10.17], [10.57, 10.35, 1.07], [3.47, 7.83, 10.07], [4.26, 1.43, 6.68], [3.29, 0.66, 4.05], [0.0, 4.38, 5.74], [1.45, 7.48, 7.89], [3.52, 4.11, 0.83], [2.22, 5.25, 3.16], [6.73, 8.3, 3.77], [4.67, 0.56, 0.74], [2.04, 9.33, 5.0], [5.07, 2.54, 2.73], [10.06, 3.9, 8.8], [7.51, 3.75, 2.23], [9.69, 2.79, 0.94], [2.24, 10.36, 7.86], [9.22, 5.47, 0.19], [1.01, 4.21, 0.23], [3.07, 5.58, 8.74], [7.63, 1.44, 3.19], [4.93, 4.18, 7.39], [6.56, 2.56, 0.14], [10.65, 9.8, 9.16], [7.6, 5.24, 7.31], [1.19, 1.18, 5.65], [5.47, 7.33, 8.21], [5.26, 10.4, 3.03], [2.82, 9.14, 2.04], [9.24, 1.44, 6.18], [6.9, 2.09, 7.94], [5.12, 10.19, 9.19], [5.46, 4.75, 3.77], [10.31, 5.05, 2.67], [0.41, 10.65, 3.43], [8.27, 8.49, 10.14], [6.56, 0.1, 5.48], [2.55, 1.67, 1.86], [5.78, 8.36, 0.73], [5.48, 6.43, 5.59], [8.78, 9.9, 4.23], [0.19, 7.76, 3.54], [1.01, 2.89, 3.64], [8.69, 0.79, 10.3], [7.56, 7.98, 6.69], [0.75, 1.55, 9.85], [2.02, 3.1, 7.56], [7.63, 10.29, 1.68]], "Sn": [[4.23, 9.49, 0.22], [8.47, 5.52, 2.19], [1.58, 8.66, 9.39], [1.08, 8.03, 6.09], [2.98, 0.03, 6.07], [10.23, 0.1, 5.17], [3.72, 5.46, 4.57], [0.47, 5.75, 4.2], [8.02, 1.67, 1.22], [0.79, 9.03, 2.1], [1.95, 3.66, 1.98]]}}, "density": {"method": "The volume that VASP's r²SCAN+rVV10 gave after the learned potential's quench.", "known_error": "It was 4% from the measured density (root mean square) in 45 oxide glasses and dense films.", "g_per_cm3": 5.77}, "thermal_conductivity": {"method": "Calculated by the harmonic theory of Allen and Feldman, in r²SCAN+rVV10 without spin, by our plane-wave PAW DFT code. That relaxed the cell's atoms again at its volume, to 0.003 eV/Å, and found its force constants by perturbation theory, at 500 eV and Γ. They were interpolated to 4×4×4 wavevectors, with the long-ranged forces of the Born charges. A mode's diffusivity sums its couplings to the others by the heat flux, and we gave that sum's delta function a Gaussian's standard deviation of 1.1 meV, which is four spacings of the lower half of the modes. The modes have Bose–Einstein statistics, and the structure is frozen at every temperature. Anharmonicity, the long free paths of sound waves, any electrons' heat and a film's interfaces are left out.", "known_error": "It usually reads low, and it failed its check on films. For about 55 bulk oxide glasses at room temperature, it gave a median 0.8 of the measured value, and 0.65 to 1.1 for eight in ten. About a quarter of those were measured as diffusivities, which we multiplied by our own heat capacities. For 19 oxide and nitride films the median was 0.8 too, but that range was 0.5 to 1.6, and it predicted the changes between one laboratory's films no better than assuming none. In–Zn and In–Ga–Zn oxides read 0.45 to 0.75, and no oxide of Hf or Zr could be checked. Other temperatures are nearly unchecked, and the cold values can be much lower still, as Si₃N₄'s was at 100 K.", "at_300_k_w_per_m_k": 0.699, "along_x_y_and_z_at_300_k_w_per_m_k": [0.684, 0.708, 0.707], "by_temperature_w_per_m_k": {"100 K": 0.395, "150 K": 0.518, "200 K": 0.601, "250 K": 0.658, "300 K": 0.699, "400 K": 0.75, "500 K": 0.778, "600 K": 0.795}}, "dielectric_response": {"method": "Perturbation theory in r²SCAN+rVV10 by our DFT code, on a shifted 2×2×2 mesh, with the ions' part from the harmonic modes at Γ. One soft mode can dominate that part in a cell.", "known_error": "These weren't themselves checked against measurements. In 356 oxide cells both constants were a median 2% above those of a method in VASP, whose static constant erred by about 25% against measured oxides. That one was 1.6 to 1.8 times too high for five of nine films with much La or Zr, and only 0.4 to 0.6 of the four highest measured constants, those of Nb₂O₅, SrTa₂O₆, LaLuO₃ and a bismuth borate.", "electronic_dielectric_constant": 3.86, "static_dielectric_constant": 13.0, "mean_born_charges_e": {"Ga": 2.98, "Ge": 3.54, "In": 3.38, "O": -1.98, "Sn": 4.01}}, "run_times": ["r²SCAN+rVV10 relaxation, perturbation theory with a field and Allen–Feldman sums in our DFT code (98 atoms): 598 s on 16 vCPUs (AMD EPYC)."]}